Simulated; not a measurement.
{"formula": "K8AuI4Br3", "space_group": "R-3m", "property": "Mössbauer parameters", "of": {"nucleus": "197Au"}, "method": {"name": "r²SCAN+rVV10", "program": "dft", "known_error": "Those of linear gold(I) were 11 to 38% too small, and those of square-planar gold(III) up to 1.9 mm/s off, most of all where the measured one is near zero."}, "notes": ["Spin–orbit coupling is left out, which can move the gradients at and beside Au and I. In our tests it moved some heavy elements' by next to nothing, and Bi's in Bi₂Se₃ by over half.", "The line was fitted to shifts from −1.47 to +2.45 mm/s, so one outside that range may be further off.", "The remaining notes are on the crystal's structure and ground state.", "In our tests on compounds of Rh, Ir, Pd, Pt or Au with oxygen or a halogen, the gap in r²SCAN+rVV10 was typically 30 to 50% narrower than HSE06's, which may itself be too wide.", "With spin–orbit coupling a gap in r²SCAN+rVV10 is usually too narrow, so it needn't be nearer the real one than the gap without."], "structure": {"cell": {"a": 9.595, "c": 23.442}, "sites": [["K", "6c", 0, 0, 0.2561], ["K", "18h", 0.1656, 0.8344, 0.589], ["Au", "3a", 0, 0, 0], ["I", "3b", 0, 0, 0.5], ["I", "9d", 0.5, 0, 0.5], ["Br", "9e", 0.5, 0, 0]], "relaxed_in": "r²SCAN+rVV10", "starting_structure": "a calculated one from the Alexandria database"}, "values": {"sites": {"Au": {"isomer_shift_mm_per_s": null, "quadrupole_splitting_mm_per_s": -0.25, "Vzz_1e21_V_per_m2": -2.36, "asymmetry": 0, "Vzz_axis": "along c"}}}, "ground_state": {"method": "r²SCAN+rVV10", "program": "dft", "energy_above_hull_meV_per_atom": 24, "magnetic_order": "none"}, "notes_on_the_results": {"notes": ["The parameters are for atoms at rest. Velocities are for the γ ray of 77.3 keV. The splitting has the sign of eQVzz, for the ground level's tabulated quadrupole moment Q of +547 mb (Stone, IAEA, INDC(NDS)-0833, 2021).", "At Au the isomer shift comes out as +8.63 mm/s.", "By Löwdin's projections in the DFT code, Au's d orbitals hold 9.97 electrons, and dxy + dx²−y² − (dxz + dyz)/2 − dz² is 0.00, with z along the axis of Vzz. These counts move charge from anions to cations, so they compare only between sites with like neighbours, and to about 0.03 electron. A positive imbalance makes Vzz more positive, but uneven p orbitals, which aren't counted, often outweigh it.", "The isomer shift is against a source in Pt, from the density at the nucleus by a straight line that is fitted to the measured shifts of 12 sites. It misses those by nearly a fifth of their range, so the shift isn't given as a value."]}, "run_times": {"this_property": ["r²SCAN+rVV10 single point with electric field gradients (16 atoms, 4×4×4 k-mesh): 71 s on 4 vCPUs (Intel Xeon).", "r²SCAN+rVV10 single point (16 atoms, 4×4×4 k-mesh): 50 s on 4 vCPUs (Intel Xeon).", "Together these used 8.1 vCPU-minutes."]}}